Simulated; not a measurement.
{"property": "binding energies and charge levels of a defect pair", "host": "4H-SiC", "formula": "SiC", "space_group": "P6_3mc", "defect": "Be on a site of Si next to Sc on a site of Si", "symbol": "Be_Si–Sc_Si", "method": "The defects' values and the gaps are calculated by DFT, and not measured. The main ones are the hybrid HSE06's, with r²SCAN's beside them where those were obtained. The program is the DFT code, a plane-wave PAW code, at 420 eV, with one mean-value k-point in each supercell. In every functional the cell is held at r²SCAN's lattice, and the host's sites and the distances between them are r²SCAN's. At each charge r²SCAN relaxed many starts in the small cell (sites, bonds made or broken, spins and random moves), and the best of those in the main cell. HSE06 then relaxed the best few at the charges that might be stable, with further starts where a carrier might settle on one atom. In the main cell the lowest states' energies add r²SCAN's change from that k-point to a 2×2×2 mesh. Charged cells have Kumagai and Oba's correction (Phys. Rev. B 89, 195205), by our own code, with the static permittivity. Band edges are the perfect crystal's in the same functional, a hybrid's from a coarse mesh plus r²SCAN's change to a fine one, and they aren't shifted to the measured gap. As a check of the size, r²SCAN's lowest structures were relaxed again in the large cell. There is no spin–orbit coupling, dispersion term or vibrational energy. Each run's spin is collinear and fixed. Open shells with no net spin were tried only on dangling bonds in a covalent crystal, or where some moments had turned over by themselves. Holes on separate anions were mostly tried only with parallel spins, so their net spin is undecided.", "known_error": "Against 60 measured levels of pairs, most of them in Si and none a deep one in an oxide, this method's HSE06 missed by 0.09 eV on average and by at most 0.42, so close levels or spins may be in the wrong order, and 14 of the 60 came out metastable or at or beyond a band's edge. Against 18 measured binding energies HSE06 missed by 0.21 eV on average and by at most 0.74, nearly always binding too strongly. Other functionals' values weren't checked against measurements. Levels in wide-gap oxides and nitrides are probably less sure, since they move with the share of exact exchange. The large cell moved about 95% of r²SCAN's levels and bindings by 0.09 eV or less, though it tends to move a layered host's further. Searching 61 defects again, with three times the random moves, found a lower state in HSE06 for 5 of them, by 0.2 to 0.5 eV, and at 7 of 183 stable charges.", "definitions": "The two parts are nearest neighbours of their kinds of site, and an interstitial lies beside its partner or on an atom beside it. A binding energy is the separate parts' energy less the pair's, so it's positive where they attract. At a fixed charge the parts share it in the cheapest way that their counted states allow, which may leave a hole (h⁺) or an electron (e⁻) to the crystal. At a given Fermi level each has its own stable charge, and electrons come and go at that level. A neutral defect is the lowest of its neutral state and its charged ones with their carriers given to the crystal, at the band's edge or self-trapped. Each charge has the lowest sites, shape and spin that were found for it, so a level may join states on unlike sites. Levels are thermodynamic. Stable charges, structures and unlabelled values are HSE06's. A level at or just beyond an edge is of a localised state, and may lie inside the real gap, above all where HSE06's is too narrow. Another functional's values are for the same charges, from its own valence band, and may lie outside its own gap. They're left out where no such state was obtained in it, or its lowest isn't counted. A state isn't counted if a carrier has over 30% of its weight spread on the far half of the atoms, so shallow, hydrogen-like levels are missing, and such a donor or acceptor shows as charged across the gap. Nor is one in which the host breaks down at an extreme charge, by joining its anions with more holes than the parts bring or by further atoms leaving their sites, though most that have a milder charge's shape do count, as do most pairs with v_O at +2. Such states weren't searched in full. A state's energy is its cell's less the perfect cell's, with its electrons exchanged at the valence band's top and no reservoir for its atoms. Its nearest atoms are in Å from its middle. An atom's moment is the spin in its share of the cell, which can be a neighbour's dangling bond's. A small v is a vacancy.", "notes_with_values_in_HSE06_unless_they_name_another_method": ["Some of these results are doubtful; see the notes after them."], "band_gap_eV": {"HSE06": 3.14, "r2SCAN": 2.6}, "binding_energies": {"at_fixed_charge": [{"reaction": "Be_Si(0) + Sc_Si(0) + h⁺ → Be_Si–Sc_Si(+1)", "binding_eV": {"HSE06": 1.39}}, {"reaction": "Be_Si(0) + Sc_Si(0) → Be_Si–Sc_Si(0)", "binding_eV": {"HSE06": 1.0, "r2SCAN": 0.6}}, {"reaction": "Be_Si(-1) + Sc_Si(0) → Be_Si–Sc_Si(-1)", "binding_eV": {"HSE06": 0.92, "r2SCAN": 0.64, "r2SCAN_in_the_large_cell": 0.61}}, {"reaction": "Be_Si(-1) + Sc_Si(-1) → Be_Si–Sc_Si(-2)", "binding_eV": {"HSE06": 0.11, "r2SCAN": 0.1, "r2SCAN_in_the_large_cell": 0.13}}, {"reaction": "Be_Si(-2) + Sc_Si(-1) → Be_Si–Sc_Si(-3)", "binding_eV": {"HSE06": -0.81, "r2SCAN": -0.81, "r2SCAN_in_the_large_cell": -0.77}}], "by_fermi_level_in_HSE06": [{"fermi_level": "the valence band's top", "reaction": "Be_Si(0) + Sc_Si(0) → Be_Si–Sc_Si(+1) + e⁻", "binding_eV": {"HSE06": 1.39}}, {"fermi_level": "mid-gap", "reaction": "Be_Si(-2) + Sc_Si(-1) → Be_Si–Sc_Si(-2) + e⁻", "binding_eV": {"HSE06": -0.33}}, {"fermi_level": "the conduction band's bottom", "reaction": "Be_Si(-2) + Sc_Si(-1) → Be_Si–Sc_Si(-3)", "binding_eV": {"HSE06": -0.81}}], "between_neutral_defects_in_HSE06": {"binding_eV": {"HSE06": 1.0}, "with_their_carriers_in_the_crystal": []}, "further_apart_in_r2SCAN": {"charge": -3, "about": "Some pairings beyond nearest neighbours, on the nearest pair's kinds of site, each relaxed once at its spin, with no search. A negative energy means that it's bound more strongly.", "pairings": [{"sites_apart_Å": 4.36, "energy_above_the_nearest_pair_eV": {"r2SCAN": -0.25}}, {"sites_apart_Å": 4.36, "energy_above_the_nearest_pair_eV": {"r2SCAN": -0.23}}, {"sites_apart_Å": 4.36, "energy_above_the_nearest_pair_eV": {"r2SCAN": -0.21}}]}}, "stable_charges_in_HSE06": [1, 0, -1, -2, -3], "charge_transition_levels": [{"transition": "(+1/0)", "above_valence_band_eV": {"HSE06": 0.39, "r2SCAN": -0.1}, "below_conduction_band_in_HSE06_eV": 2.75}, {"transition": "(0/-1)", "above_valence_band_eV": {"HSE06": 0.42, "r2SCAN": 0.11}, "below_conduction_band_in_HSE06_eV": 2.72}, {"transition": "(-1/-2)", "above_valence_band_eV": {"HSE06": 1.28, "r2SCAN": 0.77, "r2SCAN_in_the_large_cell": 0.67}, "below_conduction_band_in_HSE06_eV": 1.86}, {"transition": "(-2/-3)", "above_valence_band_eV": {"HSE06": 2.04, "r2SCAN": 1.73, "r2SCAN_in_the_large_cell": 1.71}, "below_conduction_band_in_HSE06_eV": 1.1}], "parts_alone": {"Be_Si": {"stable_charges_in_HSE06": [0, -1, -2], "charge_transition_levels": [{"transition": "(0/-1)", "above_valence_band_eV": {"HSE06": 0.35, "r2SCAN": 0.15, "r2SCAN_in_the_large_cell": 0.17}, "below_conduction_band_in_HSE06_eV": 2.79}, {"transition": "(-1/-2)", "above_valence_band_eV": {"HSE06": 1.13, "r2SCAN": 0.82, "r2SCAN_in_the_large_cell": 0.81}, "below_conduction_band_in_HSE06_eV": 2.01}]}, "Sc_Si": {"stable_charges_in_HSE06": [0, -1], "charge_transition_levels": [{"transition": "(0/-1)", "above_valence_band_eV": {"HSE06": 0.47, "r2SCAN": 0.23, "r2SCAN_in_the_large_cell": 0.2}, "below_conduction_band_in_HSE06_eV": 2.67}], "levels_at_or_just_beyond_an_edge_in_HSE06": [{"transition": "(+1/0)", "above_valence_band_eV": {"HSE06": -0.04, "r2SCAN": -0.22}, "below_conduction_band_in_HSE06_eV": 3.18}]}}, "states": [{"method": "HSE06, with r²SCAN's change to the finer mesh in its energy", "charge": 3, "stable_for_fermi_levels_eV": null, "net_spin_μB": 0, "structure": "One Sc lies 0.31 Å from a 4-fold site of Si, with 5 C at 2.13 to 2.76 Å and 1 Be at 2.71 Å. One Be lies on a 4-fold site of Si, with 4 C at 1.72 to 2.24 Å. Those two atoms are 2.71 Å apart.", "energy_eV": {"HSE06": -947.794}, "of_which_Kumagai_Oba_correction_eV": 1.197}, {"method": "HSE06, with r²SCAN's change to the finer mesh in its energy", "charge": 2, "stable_for_fermi_levels_eV": null, "net_spin_μB": 1, "structure": "One Be lies 0.40 Å from a 4-fold site of Si, with 4 C at 1.72 to 2.03 Å. One Sc lies 0.37 Å from a 4-fold site of Si, with 5 C at 2.13 to 2.88 Å. Those two atoms are 2.92 Å apart. Of the host's other atoms, these have drawn together: C–C from 3.08 to 1.40 Å. Of the host's other atoms, these have drawn apart: C–Si from 1.88 to 3.19 Å. Its largest moments, in μB, are 0.46 on C and 0.11 on Sc.", "energy_eV": {"HSE06": -949.855}, "of_which_Kumagai_Oba_correction_eV": 0.609}, {"method": "HSE06, with r²SCAN's change to the finer mesh in its energy", "charge": 1, "stable_for_fermi_levels_eV": [0.0, 0.39], "net_spin_μB": 0, "structure": "One Be lies 0.41 Å from a 4-fold site of Si, with 4 C at 1.71 to 2.04 Å. One Sc lies 0.34 Å from a 4-fold site of Si, with 5 C at 2.11 to 2.90 Å. Those two atoms are 2.92 Å apart. Of the host's other atoms, these have drawn together: C–C from 3.08 to 1.40 Å. Of the host's other atoms, these have drawn apart: C–Si from 1.88 to 3.18 Å.", "energy_eV": {"HSE06": -950.193}, "of_which_Kumagai_Oba_correction_eV": 0.171, "nearest_atoms": ["Be 0.52 1.35 0.20", "Sc -0.52 -1.35 -0.20", "C -0.80 2.04 -0.66", "C 0.78 1.15 1.89", "C 1.49 -0.07 -0.88", "C 2.22 1.12 -0.91", "C -2.41 -0.56 -0.68", "C -0.75 -3.41 -0.68", "C -0.73 -1.51 1.96"], "next_state_found": {"method": "HSE06", "higher_by_eV": {"HSE06": 0.39}, "net_spin_μB": 2, "structure": "One Be lies 0.33 Å from a 4-fold site of Si, with 4 C at 1.76 to 1.90 Å. One Sc lies 0.39 Å from a 4-fold site of Si, with 5 C at 2.16 to 2.90 Å. Those two atoms are 2.86 Å apart. Of the host's other atoms, these have drawn together: C–C from 3.08 to 1.50 Å. Of the host's other atoms, these have drawn apart: C–Si from 1.88 to 2.96 Å. Its largest moments, in μB, are 0.47 on C, 0.28 on C, 0.22 on C, 0.14 on Sc and 0.12 on Be."}}, {"method": "HSE06, with r²SCAN's change to the finer mesh in its energy", "charge": 0, "stable_for_fermi_levels_eV": [0.39, 0.42], "net_spin_μB": 1, "structure": "One Be lies 0.34 Å from a 4-fold site of Si, with 4 C at 1.76 to 1.91 Å. One Sc lies 0.36 Å from a 4-fold site of Si, with 5 C at 2.12 to 2.91 Å. Those two atoms are 2.89 Å apart. Of the host's other atoms, these have drawn together: C–C from 3.08 to 1.50 Å. Of the host's other atoms, these have drawn apart: C–Si from 1.88 to 2.93 Å. Its largest moments, in μB, are 0.26 on C, 0.24 on C and 0.12 on Be.", "energy_eV": {"HSE06": -949.803}, "of_which_Kumagai_Oba_correction_eV": 0, "nearest_atoms": ["Be 0.55 1.32 0.17", "Sc -0.55 -1.32 -0.17", "C -0.84 2.04 -0.65", "C 0.74 1.14 1.92", "C 1.39 -0.06 -0.81", "C 2.17 1.23 -0.83", "C -2.45 -0.56 -0.68", "C -0.77 -3.41 -0.67", "C -0.76 -1.52 1.98"], "next_state_found": {"method": "HSE06, with r²SCAN's change to the finer mesh in its energy", "higher_by_eV": {"HSE06": 0.16}, "net_spin_μB": 1, "structure": "One Be lies 0.31 Å from a 4-fold site of Si, with 4 C at 1.76 to 1.91 Å. One Sc lies 0.37 Å from a 4-fold site of Si, with 5 C at 2.15 to 2.87 Å. Those two atoms are 2.83 Å apart. Its largest moments, in μB, are 0.48 on C and 0.11 on Sc."}}, {"method": "HSE06, with r²SCAN's change to the finer mesh in its energy", "charge": -1, "stable_for_fermi_levels_eV": [0.42, 1.28], "net_spin_μB": 0, "structure": "One Be lies 0.31 Å from a 4-fold site of Si, with 4 C at 1.76 to 1.93 Å. One Sc lies 0.33 Å from a 4-fold site of Si, with 5 C at 2.11 to 2.88 Å. Those two atoms are 2.85 Å apart.", "energy_eV": {"HSE06": -949.379}, "of_which_Kumagai_Oba_correction_eV": 0.161, "nearest_atoms": ["Be 0.85 -1.13 0.17", "Sc -0.85 1.13 -0.17", "C -0.66 -1.14 -0.74", "C 2.21 -0.31 -0.64", "C 0.65 -1.23 1.94", "C 0.31 -2.76 -0.73", "C 0.77 2.38 -0.67", "C -0.91 1.40 1.98", "C -2.57 2.39 -0.67"], "next_state_found": {"method": "HSE06", "higher_by_eV": {"HSE06": 0.36}, "net_spin_μB": 0, "structure": "One Be lies 0.31 Å from a 4-fold site of Si, with 4 C at 1.75 to 1.95 Å. One Sc lies 0.36 Å from a 4-fold site of Si, with 4 C at 2.11 to 2.30 Å. Those two atoms are 2.78 Å apart."}}, {"method": "HSE06, with r²SCAN's change to the finer mesh in its energy", "charge": -2, "stable_for_fermi_levels_eV": [1.28, 2.04], "net_spin_μB": 1, "structure": "One Be lies on a 4-fold site of Si, with 4 C at 1.87 to 1.91 Å. One Sc lies 0.30 Å from a 4-fold site of Si, with 5 C at 2.10 to 2.79 Å. Those two atoms are 2.87 Å apart. Its largest moments, in μB, are 0.59 on C and 0.10 on Sc.", "energy_eV": {"HSE06": -948.095}, "of_which_Kumagai_Oba_correction_eV": 0.654, "nearest_atoms": ["Be 0.74 0.43 -1.15", "Sc -0.74 -0.43 1.15", "C 0.70 2.21 -1.73", "C 2.26 -0.49 -1.73", "C 1.03 0.60 0.69", "C -0.86 -0.49 -1.64", "C -0.84 -2.48 0.73", "C -2.57 0.51 0.73", "C -0.82 -0.47 3.38"], "next_state_found": {"method": "HSE06, with r²SCAN's change to the finer mesh in its energy", "higher_by_eV": {"HSE06": 0.07}, "net_spin_μB": 1, "structure": "One Be lies on a 4-fold site of Si, with 4 C at 1.83 to 1.93 Å. One Sc lies on a 4-fold site of Si, with 4 C at 2.11 to 2.15 Å. Those two atoms are 2.94 Å apart. Its largest moments, in μB, are 0.51 on C, 0.17 on C and 0.10 on Sc."}}, {"method": "HSE06, with r²SCAN's change to the finer mesh in its energy", "charge": -3, "stable_for_fermi_levels_eV": [2.04, 3.14], "net_spin_μB": 0, "structure": "One Sc lies on a 4-fold site of Si, with 5 C at 2.05 to 2.87 Å. One Be lies on a 4-fold site of Si, with 4 C at 1.84 to 1.97 Å. Those two atoms are 2.92 Å apart.", "energy_eV": {"HSE06": -946.05}, "of_which_Kumagai_Oba_correction_eV": 1.49, "nearest_atoms": ["Sc -0.78 -0.45 1.15", "Be 0.78 0.45 -1.15", "C 0.94 0.54 0.68", "C 2.28 -0.48 -1.80", "C 0.72 2.22 -1.80", "C -0.86 -0.49 -1.72", "C -0.82 -2.50 0.65", "C -2.58 0.54 0.65", "C -0.82 -0.47 3.36"], "next_state_found": {"method": "HSE06, with r²SCAN's change to the finer mesh in its energy", "higher_by_eV": {"HSE06": 0.03}, "net_spin_μB": 0, "structure": "One Be lies on a 4-fold site of Si, with 4 C at 1.85 to 1.92 Å. One Sc lies on a 4-fold site of Si, with 4 C at 2.07 to 2.15 Å. Those two atoms are 3.05 Å apart."}}], "search": {"charges_tried": [-5, -4, -3, -2, -1, 0, 1, 2, 3], "r2SCAN_relaxations_in_the_small_cell": 488, "r2SCAN_relaxations_in_the_main_cell": 52, "HSE06_relaxations": 22}, "host_crystal": {"lattice": "relaxed in r²SCAN", "primitive_cell_Å": ["3.0775 0.0000 0.0000", "-1.5388 2.6652 0.0000", "0.0000 0.0000 10.0765"], "atoms_Å": ["Si 0.0000 0.0000 10.0762", "Si 0.0000 0.0000 5.0380", "Si 0.0000 1.7768 2.5194", "Si 1.5388 0.8884 7.5577", "C 0.0000 0.0000 1.8885", "C 0.0000 0.0000 6.9268", "C 0.0000 1.7768 4.4143", "C 1.5388 0.8884 9.4526"], "static_permittivity_in_r2SCAN_xx_yy_zz": [9.7, 9.7, 10.4], "supercells": {"small": {"atoms": 96, "nearest_image_Å": 10.7}, "main": {"atoms": 160, "nearest_image_Å": 12.3, "matrix": [[0, 4, 0], [2, -1, -1], [-5, -2, 0]], "k_point": [0.188, 0.145, 0.25]}, "large": {"atoms": 320, "nearest_image_Å": 15.9}}}, "notes_on_the_results": {"notes_with_values_in_HSE06_unless_they_name_another_method": ["Be_Si–Sc_Si(+1) is metastable: in r²SCAN the same atoms are 0.75 eV lower as another defect, which isn't counted and wasn't itself searched. There: One C lies 0.48 Å from a 4-fold site of Si, with 3 C at 1.58 to 1.64 Å and 1 Sc at 2.03 Å. One Sc lies between the sites, with 5 C at 2.03 to 2.41 Å and 1 Be at 2.23 Å. One Be lies 0.82 Å from a 4-fold site of Si, with 3 C at 1.73 to 1.82 Å, 1 Sc at 2.23 Å and 1 Si at 2.44 Å. A 4-fold site of C is empty, 2.36 Å from the C, 1.11 Å from the Sc and 2.71 Å from the Be.", "In r²SCAN, at some Fermi levels, the atoms of Be_Si–Sc_Si are lower as another defect of charge +1, which isn't counted. There: One C lies 0.48 Å from a 4-fold site of Si, with 3 C at 1.58 to 1.64 Å and 1 Sc at 2.03 Å. One Sc lies between the sites, with 5 C at 2.03 to 2.41 Å and 1 Be at 2.23 Å. One Be lies 0.82 Å from a 4-fold site of Si, with 3 C at 1.73 to 1.82 Å, 1 Sc at 2.23 Å and 1 Si at 2.44 Å. A 4-fold site of C is empty, 2.36 Å from the C, 1.11 Å from the Sc and 2.71 Å from the Be.", "Be_Si(0) has another spin within 0.1 eV, so its spin is undecided.", "Sc_Si(+1) has another spin within 0.1 eV, so its spin is undecided."]}, "run_times": ["search of many r²SCAN relaxations, four at a time, in the small cell, 13 runs (96 atoms): 454 to 1,881 s each on 16 vCPUs (AMD EPYC).", "r²SCAN relaxation, in the main cell, 56 runs: 28 to 167 s each on 8 vCPUs (AMD EPYC, Intel Xeon).", "HSE06 band edges, in the primitive cell (8 atoms): 8 s on 32 vCPUs (AMD EPYC).", "r²SCAN band edges, in the primitive cell, 2 runs (8 atoms): 6 to 10 s each on 32 vCPUs (AMD EPYC).", "HSE06 relaxation, in the main cell, 23 runs: 5 to 16 s each on one H100.", "r²SCAN single point, in the main cell on 2×2×2 k-points, 35 runs: 34 to 98 s each on 16 vCPUs (AMD EPYC).", "r²SCAN single point, in the main cell, 12 runs: 18 to 61 s each on 8 vCPUs (AMD EPYC).", "r²SCAN relaxation, in the large cell: 31 s on 32 vCPUs (AMD EPYC).", "r²SCAN relaxation, in the large cell, 5 runs: 5 to 7 s each on one H100."]}